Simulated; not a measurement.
{"formula": "AlN", "space_group": "P6_3mc", "property": "a dopant's or impurity's charge states, levels and formation energy", "of": {"defect": "interstitial Ti"}, "series": ["Guests between the atoms in AlN (P6_3mc)", "Ti between the atoms in different crystals"], "results": {"r²SCAN": {"method": {"name": "r²SCAN supercell at one k-point, searched from several starting structures in PBEsol, corrected for its size, and set against HSE06's band edges, with the energies of the states that are stable or nearly so from a larger supercell of 156 atoms", "program": "VASP 6.6.1 for the supercells and the alignment of the band edges, and our DFT code for the host's permittivities, gap in HSE06 and competing phases, with our own scripts for the search, the relaxations and the size correction", "known_error": "As it's run here, against 10 measured levels of interstitials (all in Si or Ge), this method was 0.08 eV off on average, or 7% of the gap (18% at worst), where guessing mid-gap is 27% off. Any that it didn't find in the gap (2) count as at its edge. That passed our mark. The tests of the method as it's run here weren't blind: the calculation, and our rules for which values count, were refined after results on those cases had been seen, though nothing was fitted to them. Formation energies were checked only for 8 interstitial 3d metals in Si, and were 0.43 eV (16%) from measured ones on average, and mostly too low.", "formation_energies": "They are VASP's, all lowered by 0.11 eV, which is our DFT code's difference from it on single points at a charge of +2, each with its own elements. That is because VASP's PAW files here are lighter."}, "values": {"host_band_gap_in_HSE06_eV": 5.6, "stable_charges": [4, 3, 2, 1, 0], "transition_levels": [{"charges": "+4/+3", "above_valence_band_eV": 1.04, "below_conduction_band_eV": 4.56}, {"charges": "+3/+2", "above_valence_band_eV": 2.33, "below_conduction_band_eV": 3.27}, {"charges": "+2/+1", "above_valence_band_eV": 3.74, "below_conduction_band_eV": 1.86}, {"charges": "+1/0", "above_valence_band_eV": 4.9, "below_conduction_band_eV": 0.69}], "formation_energy_with_fermi_level_at_valence_band_top_eV": {"+4": -2.23, "+3": -1.19, "+2": 1.13, "+1": 4.87, "0": 9.78, "-1": 15.48, "-2": 21.84}, "formation_energy_with_fermi_level_in_mid_gap_eV": 6.73, "growth_for_these_energies": {"favours_the_defect": "most", "chemical_potentials_from_elements_at_0_K_eV": {"Ti": -0.99}, "in_equilibrium_with": ["solid TiAl₃", "solid AlTi₄N₃ from the Materials Project"]}, "unpaired_electrons": {"+4": 0, "+3": 1, "+2": 2, "+1": 3, "0": 2}, "capture_of_a_carrier": {"charge_before": 3, "captures": "electron", "zero_phonon_line_eV": 3.27, "relaxation_energy_eV": 0.75, "mean_phonon_energy_meV": 89, "huang_rhys_factor": 8.4, "classical_barrier_to_nonradiative_capture_eV": 2.13, "emission_peak_if_radiative_eV": 2.52, "emission_width_at_300_K_eV": 0.63}}, "bader_charges": {"method": "Bader's partition of r²SCAN's density in our DFT code, on VASP's structures and spins, in units of e. They are usually much smaller than formal charges.", "by_the_cell's_charge": {"+4": {"guest": 1.93, "nearest_neighbours": [{"element": "N", "count": 5, "mean_charge": -2.26, "in_the_perfect_crystal": -2.5}]}, "+3": {"guest": 1.61, "nearest_neighbours": [{"element": "N", "count": 5, "mean_charge": -2.34, "in_the_perfect_crystal": -2.5}]}, "+2": {"guest": 1.24, "nearest_neighbours": [{"element": "Al", "count": 3, "mean_charge": 2.48, "in_the_perfect_crystal": 2.5}, {"element": "N", "count": 6, "mean_charge": -2.42, "in_the_perfect_crystal": -2.5}]}, "+1": {"guest": 0.79, "nearest_neighbours": [{"element": "Al", "count": 6, "mean_charge": 2.47, "in_the_perfect_crystal": 2.5}, {"element": "N", "count": 6, "mean_charge": -2.46, "in_the_perfect_crystal": -2.5}]}, "0": {"guest": 0.12, "nearest_neighbours": [{"element": "Al", "count": 6, "mean_charge": 2.46, "in_the_perfect_crystal": 2.5}, {"element": "N", "count": 6, "mean_charge": -2.46, "in_the_perfect_crystal": -2.5}]}}}, "second_code": {"method": "Our DFT code repeated the stable states in r²SCAN as single points on VASP's structures and spins, with its own PAW files and its own energies of the elements. It then searched each for a lower electronic state, with the spin free and the atoms held. The structures, the band edges, any change in a larger supercell and any hydrogen-like estimate are taken from the first calculation, so those aren't checked.", "levels_above_valence_band": {"(+4/+3)": {"VASP_eV": 1.04, "dft_eV": 1.06, "difference_as_percent_of_the_gap": 0.4}, "(+3/+2)": {"VASP_eV": 2.33, "dft_eV": 2.35, "difference_as_percent_of_the_gap": 0.5}, "(+2/+1)": {"VASP_eV": 3.74, "dft_eV": 3.72, "difference_as_percent_of_the_gap": -0.4}, "(+1/0)": {"VASP_eV": 4.9, "dft_eV": 4.92, "difference_as_percent_of_the_gap": 0.2}}, "formation_energy_from_the_elements_in_mid_gap": {"VASP_eV": 5.85, "dft_eV": 5.74, "difference_as_percent": -1.8}, "search_by_charge": {"+4": "It found no state more than 0.05 eV lower.", "+3": "It found no state more than 0.05 eV lower.", "+2": "It found no state more than 0.05 eV lower.", "+1": "It found no state more than 0.05 eV lower.", "0": "It found no state more than 0.05 eV lower."}}, "g0w0": {"method": "Our DFT code ran G₀W₀ from r²SCAN, without spin–orbit coupling, on the host's own cell, with a k-mesh of 5×5×3, and on the defect's closed shells, with the supercell's 64 sites and one k-point. A closed shell's quasiparticle gives the level with the atoms held, and our own code corrects that for the cell's size, taking its charge as a point. VASP's energy of the relaxation that follows is added where an electron leaves, and subtracted where one arrives. A level that takes several electrons at once is the mean of its steps. These levels weren't converged in the cell's size or checked against measurements, and a d or f level can depend strongly on the functional from which G₀W₀ starts.", "host's_gap_eV": 6.4, "levels": {"(+4/+3)": {"r²SCAN's_level_as_percent_of_HSE06's_gap": 19, "G₀W₀'s_level_above_its_valence_band_eV": 1.17, "as_percent_of_its_gap": 18, "steps": [{"from_charge": 4, "to_charge": 3, "G₀W₀'s_level_with_the_atoms_held_eV": 1.8, "r²SCAN's_relaxation_energy_eV": 0.76, "change_in_a_larger_supercell_eV": 0.13}]}}}}, "HSE06": {"method": {"name": "HSE06 supercell at one k-point, with the atoms relaxed from where r²SCAN left them after a search in PBEsol, and corrected for its size, with r²SCAN's changes of energy in a larger supercell of 156 atoms", "program": "Our DFT code, after the semilocal runs in VASP 6.6.1, with our own scripts for the search, the relaxations and the size correction", "known_error": "As it's run here, against 9 measured levels of interstitials (all in Si or Ge), this method was 0.13 eV off on average, or 12% of the gap (28% at worst), where guessing mid-gap is 26% off. Any that it didn't find in the gap (2) count as at its edge. That missed our pass mark, since it lacked over a fifth of the levels. It gave no value for 1 more. The tests of the method as it's run here weren't blind: the calculation, and our rules for which values count, were refined after results on those cases had been seen, though nothing was fitted to them."}, "values": {"host_band_gap_eV": 5.6, "stable_charges": [4, 3, 2, 1, 0], "transition_levels": [{"charges": "+4/+3", "above_valence_band_eV": 0.78, "below_conduction_band_eV": 4.82}, {"charges": "+3/+2", "above_valence_band_eV": 2.23, "below_conduction_band_eV": 3.37}, {"charges": "+2/+1", "above_valence_band_eV": 3.71, "below_conduction_band_eV": 1.89}, {"charges": "+1/0", "above_valence_band_eV": 4.88, "below_conduction_band_eV": 0.71}], "capture_of_a_carrier": {"charge_before": 3, "captures": "electron", "zero_phonon_line_eV": 3.37, "relaxation_energy_eV": 0.84, "mean_phonon_energy_meV": 90, "huang_rhys_factor": 9.3, "classical_barrier_to_nonradiative_capture_eV": 1.89, "emission_peak_if_radiative_eV": 2.53, "emission_width_at_300_K_eV": 0.67}}}, "DD-RSH-CAM": {"method": {"name": "DD-RSH-CAM supercell at one k-point, with the atoms relaxed from where r²SCAN left them after a search in PBEsol, and corrected for its size, with r²SCAN's changes of energy in a larger supercell of 156 atoms", "program": "Our DFT code, after the semilocal runs in VASP 6.6.1, with our own scripts for the search, the relaxations and the size correction", "known_error": "As it's run here, against 9 measured levels of interstitials (all in Si or Ge), this method was 0.23 eV off on average, or 20% of the gap (54% at worst), and mostly too high, where guessing mid-gap is 26% off. Any that it didn't find in the gap (2) count as at its edge. That missed our pass mark, since it lacked over a fifth of the levels. It gave no value for 1 more. The tests of the method as it's run here weren't blind: the calculation, and our rules for which values count, were refined after results on those cases had been seen, though nothing was fitted to them."}, "values": {"host_band_gap_eV": 6.4, "stable_charges": [4, 3, 2, 1, 0], "transition_levels": [{"charges": "+4/+3", "above_valence_band_eV": 1.16, "below_conduction_band_eV": 5.23}, {"charges": "+3/+2", "above_valence_band_eV": 2.76, "below_conduction_band_eV": 3.63}, {"charges": "+2/+1", "above_valence_band_eV": 4.5, "below_conduction_band_eV": 1.89}, {"charges": "+1/0", "above_valence_band_eV": 5.63, "below_conduction_band_eV": 0.76}], "capture_of_a_carrier": {"charge_before": 3, "captures": "electron", "zero_phonon_line_eV": 3.63, "relaxation_energy_eV": 0.91, "mean_phonon_energy_meV": 93, "huang_rhys_factor": 9.8, "classical_barrier_to_nonradiative_capture_eV": 2.06, "emission_peak_if_radiative_eV": 2.73, "emission_width_at_300_K_eV": 0.7}}}}, "agreement": "The functionals r²SCAN, HSE06 and DD-RSH-CAM agree that this defect can turn positive (a donor level), and that it is stable at a charge of +4, +3, +2, +1 and 0. A level counts here however deep it is, and needn't dope the crystal. Of the levels that can be compared, (+4/+3) differs most: r²SCAN, HSE06 and DD-RSH-CAM put it 19%, 14% and 18% of the way up their gaps, and differ by 5% of the gap. These results aren't independent: the hybrids start from r²SCAN's structures and spins, or from each other's, and try no other charge, and r²SCAN takes HSE06's band edges.", "formation_energy_from_the_elements_in_mid_gap": {"about": "The guest comes from its element at 0 K, and any atom that it replaces returns to its own, so no compound limits their chemical potentials. The Fermi level is in the middle of HSE06's gap, and each method has its own lowest charge there. The elements have r²SCAN's structures and magnetic orders in each method, but for weak moments and moves worth under 0.05 eV, and any change that r²SCAN found in a larger supercell is added in each. Unless it's noted otherwise, the r²SCAN and rev-vdW-DF2 values are VASP's, shifted by our DFT code's difference from it on single points in r²SCAN. The HSE06 value comes from the same code and supercells as its levels, with no dispersion forces. The rev-vdW-DF2 value comes from single points in VASP on r²SCAN's structures and spins, at each charge within 0.5 eV of the lowest in r²SCAN. HSE06's and rev-vdW-DF2's formation energies haven't been checked against measurements. HSE06's value rests on elemental Ti, and a hybrid is poorly suited to a metal with partly filled d bands.", "r²SCAN": {"program": "VASP, shifted towards our DFT code", "charge": 2, "energy_eV": 5.74}, "HSE06": {"program": "our DFT code", "charge": 2, "energy_eV": 5.36, "by_charge_with_fermi_level_at_valence_band_top_eV": {"+4": -3.24, "+3": -2.46, "+2": -0.23, "+1": 3.47, "0": 8.36}}, "rev-vdW-DF2": {"program": "VASP, shifted towards our DFT code", "charge": 2, "energy_eV": 6.1}, "agreement": {"on_the_sign": "they agree", "spread_eV": 0.74, "spread_as_percent_of_the_mean_size": 13}}, "explaining_quantities": {"about": "These are for the first supercell, and the charges that came out stable, except those whose energy is only an estimate. Each functional relaxes from the last one's structure, and stops once it's predicted to gain under 8 meV more (16 in r²SCAN, after its first step), so distances may be a few hundredths of an Å off its own minimum, or still the last one's. One k-point can split bonds that should be equal, by as much as 6% for a soft centre in a narrow gap, and so a splitting of that size doesn't show a real distortion. A guest's move off its site may be false too. Orbitals are Kohn–Sham ones at the supercell's one k-point, which misses the band edges, and count from that functional's own valence-band top with no correction for the cell's charge, so they aren't transition levels. The nearest atoms needn't all be bonded.", "host_band_edges_on_r²SCAN's_structure_with_the_mean_potentials_aligned": {"r²SCAN": {"valence_band_top_eV": 0.0, "conduction_band_bottom_eV": 4.91}, "HSE06": {"valence_band_top_eV": -0.65, "conduction_band_bottom_eV": 4.95}}, "host_static_permittivity_in_r²SCAN_principal_values": [7.8, 7.8, 9.2], "r²SCAN": {"moments_and_shares": "within VASP's atomic spheres", "by_charge": {"+4": {"nearest_atoms_Å": {"N": [1.83, 2.02, 2.02, 2.2, 2.22]}, "largest_move_of_a_host_atom_Å": 0.94, "the_cell's_moment_μB": 0, "highest_filled_orbital": {"eV": -0.38, "percent_on_the_guest": 1}, "lowest_empty_orbital": {"eV": 2.08, "percent_on_the_guest": 84}}, "+3": {"nearest_atoms_Å": {"N": [1.85, 2.16, 2.16, 2.2, 2.2]}, "largest_move_of_a_host_atom_Å": 0.94, "the_cell's_moment_μB": 1, "moment_on_the_guest_μB": 0.8, "highest_filled_orbital": {"eV": 1.7, "percent_on_the_guest": 83}, "lowest_empty_orbital": {"eV": 2.9, "percent_on_the_guest": 83}}, "+2": {"nearest_atoms_Å": {"N": [2.01, 2.17, 2.18, 2.25, 2.25, 2.45], "Al": [2.33, 2.34, 2.4]}, "largest_move_of_a_host_atom_Å": 0.89, "the_cell's_moment_μB": 2, "moment_on_the_guest_μB": 1.46, "highest_filled_orbital": {"eV": 2.51, "percent_on_the_guest": 81}, "lowest_empty_orbital": {"eV": 3.87, "percent_on_the_guest": 84}}, "+1": {"nearest_atoms_Å": {"N": [2.12, 2.12, 2.13, 2.3, 2.3, 2.3], "Al": [2.27, 2.27, 2.28, 2.47, 2.47, 2.48]}, "largest_move_of_a_host_atom_Å": 0.27, "the_cell's_moment_μB": 3, "moment_on_the_guest_μB": 1.95, "highest_filled_orbital": {"eV": 3.29, "percent_on_the_guest": 77}, "lowest_empty_orbital": {"eV": 4.98, "percent_on_the_guest": 73}}, "0": {"nearest_atoms_Å": {"N": [2.15, 2.15, 2.16, 2.33, 2.34, 2.34], "Al": [2.28, 2.29, 2.29, 2.37, 2.37, 2.37]}, "largest_move_of_a_host_atom_Å": 0.28, "the_cell's_moment_μB": 2, "moment_on_the_guest_μB": 1.54, "highest_filled_orbital": {"eV": 3.74, "percent_on_the_guest": 48}, "lowest_empty_orbital": {"eV": 4.97, "percent_on_the_guest": 74}}}}, "HSE06": {"moments_and_shares": "Hirshfeld's and Voronoi's, in our DFT code", "by_charge": {"+4": {"nearest_atoms_Å": {"N": [1.8, 2.0, 2.0, 2.19, 2.21]}, "largest_move_of_a_host_atom_Å": 0.94, "the_cell's_moment_μB": 0, "highest_filled_orbital": {"eV": -0.38, "percent_on_the_guest": 0}, "lowest_empty_orbital": {"eV": 3.24, "percent_on_the_guest": 63}}, "+3": {"nearest_atoms_Å": {"N": [1.84, 2.14, 2.14, 2.19, 2.19]}, "largest_move_of_a_host_atom_Å": 0.95, "the_cell's_moment_μB": 1, "moment_on_the_guest_μB": 0.76, "highest_filled_orbital": {"eV": 1.39, "percent_on_the_guest": 64}, "lowest_empty_orbital": {"eV": 4.19, "percent_on_the_guest": 57}}, "+2": {"nearest_atoms_Å": {"N": [2.01, 2.16, 2.16, 2.24, 2.24, 2.44], "Al": [2.34, 2.35, 2.42]}, "largest_move_of_a_host_atom_Å": 0.9, "the_cell's_moment_μB": 2, "moment_on_the_guest_μB": 1.36, "highest_filled_orbital": {"eV": 2.46, "percent_on_the_guest": 60}, "lowest_empty_orbital": {"eV": 5.22, "percent_on_the_guest": 58}}, "+1": {"nearest_atoms_Å": {"N": [2.12, 2.12, 2.12, 2.29, 2.29, 2.29], "Al": [2.26, 2.27, 2.27, 2.48, 2.48, 2.49]}, "largest_move_of_a_host_atom_Å": 0.27, "the_cell's_moment_μB": 3, "moment_on_the_guest_μB": 1.8, "highest_filled_orbital": {"eV": 3.52, "percent_on_the_guest": 54}, "lowest_empty_orbital": {"eV": 6.0, "percent_on_the_guest": 30}}, "0": {"nearest_atoms_Å": {"N": [2.14, 2.14, 2.14, 2.32, 2.32, 2.32], "Al": [2.3, 2.3, 2.3, 2.37, 2.37, 2.38]}, "largest_move_of_a_host_atom_Å": 0.29, "the_cell's_moment_μB": 2, "moment_on_the_guest_μB": 1.38, "highest_filled_orbital": {"eV": 4.07, "percent_on_the_guest": 23}, "lowest_empty_orbital": {"eV": 6.02, "percent_on_the_guest": 36}}}}, "DD-RSH-CAM": {"moments_and_shares": "Hirshfeld's and Voronoi's, in our DFT code", "by_charge": {"+4": {"nearest_atoms_Å": {"N": [1.8, 2.0, 2.0, 2.19, 2.21]}, "largest_move_of_a_host_atom_Å": 0.95, "the_cell's_moment_μB": 0, "highest_filled_orbital": {"eV": -0.39, "percent_on_the_guest": 0}, "lowest_empty_orbital": {"eV": 4.51, "percent_on_the_guest": 61}}, "+3": {"nearest_atoms_Å": {"N": [1.84, 2.14, 2.14, 2.18, 2.19]}, "largest_move_of_a_host_atom_Å": 0.96, "the_cell's_moment_μB": 1, "moment_on_the_guest_μB": 0.79, "highest_filled_orbital": {"eV": 0.87, "percent_on_the_guest": 63}, "lowest_empty_orbital": {"eV": 5.49, "percent_on_the_guest": 53}}, "+2": {"nearest_atoms_Å": {"N": [2.02, 2.16, 2.16, 2.24, 2.24, 2.43], "Al": [2.34, 2.35, 2.42]}, "largest_move_of_a_host_atom_Å": 0.91, "the_cell's_moment_μB": 2, "moment_on_the_guest_μB": 1.41, "highest_filled_orbital": {"eV": 2.17, "percent_on_the_guest": 60}, "lowest_empty_orbital": {"eV": 6.62, "percent_on_the_guest": 49}}, "+1": {"nearest_atoms_Å": {"N": [2.12, 2.12, 2.12, 2.29, 2.29, 2.29], "Al": [2.25, 2.26, 2.26, 2.49, 2.49, 2.5]}, "largest_move_of_a_host_atom_Å": 0.26, "the_cell's_moment_μB": 3, "moment_on_the_guest_μB": 1.85, "highest_filled_orbital": {"eV": 3.61, "percent_on_the_guest": 56}, "lowest_empty_orbital": {"eV": 7.1, "percent_on_the_guest": 7}}, "0": {"nearest_atoms_Å": {"N": [2.14, 2.14, 2.14, 2.32, 2.32, 2.32], "Al": [2.3, 2.3, 2.3, 2.38, 2.38, 2.39]}, "largest_move_of_a_host_atom_Å": 0.29, "the_cell's_moment_μB": 2, "moment_on_the_guest_μB": 1.48, "highest_filled_orbital": {"eV": 4.37, "percent_on_the_guest": 19}, "lowest_empty_orbital": {"eV": 7.2, "percent_on_the_guest": 3}}}}}, "structure": {"host": {"relaxed_in": "r²SCAN", "relaxed_by": "our DFT code", "cell": {"a": 3.107, "c": 4.979}, "sites": [["Al", "2b", "1/3", "2/3", 0], ["N", "2b", "1/3", "2/3", 0.3816]], "starting_structure": "a measured one from the Crystallography Open Database"}, "defect_in_r²SCAN": {"supercell_vectors_Å": [[7.768, 2.691, -4.979], [-1.554, 8.072, -4.979], [7.768, 2.691, 4.979]], "the_16_nearest_atoms_from_the_guest_by_charge_Å": {"+4": [["N", 0.0, -1.45, 1.11], ["N", 1.48, 1.07, 0.86], ["N", -1.48, 1.07, 0.86], ["N", 1.47, -0.58, -1.53], ["N", -1.49, -0.58, -1.54], ["Al", 1.68, 1.3, -1.2], ["Al", -1.7, 1.31, -1.19], ["Al", -0.01, -1.68, -1.89], ["Al", -1.71, -0.69, 1.74], ["Al", 1.72, -0.69, 1.75], ["N", -0.01, 2.04, -1.55], ["Al", 0.02, 2.14, 1.61], ["Al", 3.08, -1.53, -0.93], ["Al", -3.1, -1.53, -0.95], ["N", -3.11, -1.53, 0.94], ["N", 3.13, -1.53, 0.96]], "+3": [["N", 0.01, -1.37, 1.25], ["N", 1.53, 1.19, 0.95], ["N", -1.52, 1.2, 0.95], ["N", 1.52, -0.48, -1.51], ["N", -1.52, -0.48, -1.51], ["Al", 0.0, -1.56, -1.82], ["Al", 1.71, 1.39, -1.05], ["Al", -1.71, 1.39, -1.05], ["Al", -1.69, -0.56, 1.8], ["Al", 1.7, -0.57, 1.8], ["N", 0.0, 2.12, -1.46], ["Al", 0.02, 2.19, 1.64], ["Al", 3.09, -1.42, -0.87], ["Al", -3.1, -1.43, -0.89], ["N", -3.11, -1.43, 1.01], ["N", 3.13, -1.43, 1.03]], "+2": [["N", -0.01, 1.51, 1.34], ["N", -1.56, -1.11, 1.03], ["N", 1.55, -1.12, 1.04], ["N", -1.57, 0.61, -1.5], ["N", 1.57, 0.61, -1.5], ["Al", -1.71, -1.25, -0.97], ["Al", 1.72, -1.25, -0.97], ["Al", 0.0, 1.67, -1.73], ["N", 0.0, -2.0, -1.42], ["Al", 1.63, 0.7, 1.81], ["Al", -1.65, 0.7, 1.81], ["Al", -0.02, -2.08, 1.69], ["Al", -3.1, 1.54, -0.83], ["Al", 3.1, 1.55, -0.84], ["N", 3.11, 1.54, 1.05], ["N", -3.12, 1.55, 1.07]], "+1": [["N", 0.01, -1.89, 0.96], ["N", 1.65, 0.94, 0.96], ["N", -1.64, 0.95, 0.96], ["Al", 0.01, -2.03, -1.03], ["Al", 1.76, 1.01, -1.03], ["Al", -1.76, 1.02, -1.02], ["N", -1.53, -0.89, -1.47], ["N", 1.54, -0.89, -1.47], ["N", 0.0, 1.77, -1.47], ["Al", -1.58, -0.92, 1.66], ["Al", 0.01, 1.83, 1.65], ["Al", 1.6, -0.92, 1.66], ["Al", 3.1, -1.79, -0.88], ["Al", 0.01, 3.58, -0.89], ["Al", -3.1, -1.8, -0.89], ["N", -3.1, -1.8, 1.0]], "0": [["N", 0.0, 1.98, 0.85], ["N", -1.71, -0.99, 0.85], ["N", 1.72, -0.99, 0.85], ["Al", 0.0, 2.02, -1.07], ["Al", -1.75, -1.01, -1.07], ["Al", 1.76, -1.01, -1.07], ["N", -1.54, 0.89, -1.51], ["N", 1.54, 0.89, -1.52], ["N", 0.0, -1.78, -1.52], ["Al", 1.47, 0.86, 1.64], ["Al", -0.01, -1.71, 1.64], ["Al", -1.48, 0.85, 1.65], ["Al", -3.08, 1.78, -0.89], ["N", -0.01, -3.53, 0.98], ["N", 3.06, 1.77, 0.98], ["N", -3.06, 1.77, 1.01]]}}}, "notes": {"on all the methods": ["Charges from +4 to −2 were calculated, in a supercell of 64 atoms whose images lie 9.6 Å apart. There, at one mean-value k-point, away from Γ, VASP relaxed 99 defect structures with PBEsol, and then, with r²SCAN, the best at each charge that the defect held. A relaxation stops, often at its first step in the second functional, once it is predicted to gain under 4 meV more in the first or 8 meV in the second (16 after its first step), and that gain is counted. One that runs out of steps may have up to 50 meV left. The size correction (after Kumagai and Oba) uses a static permittivity of 7.8 to 9.2 by axis. Of the structures in PBEsol, 72 began from random places, at charges of +4, +3, +2, +1, 0 and −1. Where PBEsol left other forms near the best there, the lowest few were relaxed in r²SCAN too. That stage, with its finds carried to nearby charges, lowered the first supercell's own state by 0.11 eV at +1. Since the first supercell's size can decide between close structures, one more of them, at a charge of +4, was relaxed in r²SCAN in a larger one too. No clearly lower state came of that.", "Only its likeliest places and some random ones were calculated, so a lower one may have been missed.", "A guest that takes a host atom's site, and leaves that atom between the others, can count as this defect too, but the search often misses such forms. The values aren't compared with those of the two as separate defects, which may cost less.", "Only the nearest neighbours are listed, so longer bonds may be left out.", "Every value leaves out spin–orbit coupling, which in r²SCAN hardly changes the host's gap.", "The host was relaxed with its symmetry kept. On a coarser k-mesh that both codes took, VASP's gap with the supercell's PAW files differs from our DFT code's in HSE06 by −0.013 eV (−0.2%), and in DD-RSH-CAM by −0.056 eV (−0.9%). The conduction-band bottom is set by our DFT code's gap, so depths below it from VASP's cells would change by as much against VASP's own.", "DD-RSH-CAM's share of exact exchange comes from the electronic permittivity in r²SCAN, and wasn't made self-consistent. Fitted to the screening in the random-phase approximation on r²SCAN's bands, its inverse range is 1.43 Å⁻¹.", "The search can still miss a lower structure. In 91 settled defects of a random sample, twelve further random starting structures at each charge that they held lowered the least energy at some Fermi level by over 0.1 eV in 11, in r²SCAN's first supercell. The median of those falls was 0.4 eV (17% of the gap), and the largest 1.9 eV. Counting unstable charges too, 27 of 424 states fell by over 0.1 eV. This record's values include no such further random structures.", "At a charge of +1, the stage with random starts replaced the search's earlier state, for a gain of under 0.5 eV. That earlier state didn't go on to any larger supercell or hybrid, where it could be the lower. ", "To scale any error here, 0.1 eV is 1.8% of this crystal's gap in HSE06. The tests and other runs of ours that the methods' notes cite mostly used earlier builds of the programs."], "on r²SCAN": ["Aligned by the mean electrostatic potential, HSE06's valence-band top lies 0.65 eV below r²SCAN's, and its conduction-band bottom 0.04 eV above r²SCAN's, whose gap is 4.91 eV with the supercell's settings. Unless it is said below, a deep level stays put while those edges move, so its depth changes by that edge's shift.", "With r²SCAN, VASP also relaxed the states that are stable or nearly so in a larger supercell, of 156 atoms whose images lie 12.3 Å apart, and corrected them likewise. That changed their energies by −0.28 eV at +4, −0.15 eV at +3, −0.09 eV at +2, −0.05 eV at +1, −0.05 eV at 0 and −0.04 eV at −1. The results include those changes, while the structures and the relaxation that follows a capture are the first cell's. Any other charge takes the change of the nearest one that was repeated. Counting from the valence-band top, the first cell alone gave (+4/+3) at 0.91 eV; (+3/+2) at 2.26 eV; (+2/+1) at 3.71 eV; (+1/0) at 4.90 eV. A still larger cell might move (+4/+3) by up to as much again, either way.", "No negative state was found to be stable in the gap (though the crossing (0/−1) lies only 0.11 eV inside the conduction band).", "At a charge of +4, it has 5 N at 1.83 to 2.22 Å, and one Al atom has moved 0.9 Å away from it. At a charge of +3, with one unpaired electron and 89% of the atoms' spin on one Ti, it has 5 N at 1.85 to 2.20 Å, and one Al atom has moved 0.9 Å away from it. At a charge of +2, with two unpaired electrons and 90% of the atoms' spin on one Ti, it has 6 N at 2.01 to 2.45 Å and 3 Al at 2.33 to 2.40 Å, and one Al atom has moved 0.9 Å away from it. At a charge of +1, with three unpaired electrons and 87% of the atoms' spin on one Ti, it has 6 N at 2.12 to 2.30 Å and 6 Al at 2.27 to 2.48 Å. At a charge of 0, with two unpaired electrons and 89% of the atoms' spin on one Ti, it has 6 N at 2.15 to 2.34 Å and 6 Al at 2.28 to 2.37 Å.", "From its element at 0 K, whatever else that would form, it costs 0.99 eV less.", "At a charge of +3 the defect can capture an electron from the conduction-band bottom, which frees 3.27 eV. The atoms then move, by 1.2 amu^½ Å in mass-weighted distance, and give 0.75 eV to phonons, so the emission peaks at 2.52 eV. Of that relaxation, 0.23 eV is the correction for the cell's size, mostly for the ions' polarisation beyond it. The motion and its forces are only those within the cell. By the forces that set off that motion, the phonons' mean energy is 89 meV, and so the Huang–Rhys factor is 8.4. That makes the band 0.61 eV wide at half its height in the cold, and 0.63 eV at 300 K. The two states' parabolas cross 2.1 eV up, which is the classical barrier to capture without light. Any error in HSE06's gap passes into these energies. Stiff modes rule the phonons' mean energy, so the Huang–Rhys factor is a lower bound. This isn't the light of a transition within Ti's own d or f shells, which wasn't calculated. In our tests of an earlier version of this method in GaN, emission peaks were 0.15 to 0.9 eV too low, or 4 to 26% of its gap.", "Where Ti has a partly filled d or f shell, its levels are less sure, since r²SCAN misplaces such a shell.", "N₂ is taken as no richer than at 1000 K and 1 bar, and all else is at 0 K. With the Fermi level less than 0.56 eV above the valence-band top its energy is below zero, so it would form until it had pushed the Fermi level back.", "The size correction reaches 5.0 eV in the first supercell, so the energy at a charge of +4 and +3 is less sure. HSE06 often makes so wide a gap too narrow, by a few tenths of an eV or, in the widest, by over 2 eV, so levels may lie further from one edge or both than is given, and one just inside the true gap may be missed. The edges' error also passes into the formation energies of charged states, and of those with a shallow or localised carrier.", "The chemical potentials rest on energies at 0 K in r²SCAN, by our DFT code, of the elements, the host and any competing phases, each relaxed within its symmetry and searched for lower magnetic states in small cells. Those phases were picked from lists of known and predicted crystals by earlier calculations and learned potentials' estimates, so one may have been missed. Unmeasured cells that seem to be only the host with a little of the guest weren't counted."], "on HSE06": ["Our DFT code then relaxed the perfect cell and seven of the defect's structures in HSE06, on the same lattice. The perfect cell's atoms hardly moved. The valence-band top and the gap of 5.60 eV are HSE06's by our DFT code for the crystal's own cell, whose atoms were relaxed likewise, but on a k-mesh and with its symmetry kept. That hardly changed the gap.", "At each structure's end our DFT code searched for a lower electronic state, with the net spin free. The atoms were held in that search, so it can miss a state that is lower only once they have moved. For the states that count it found none more than 0.03 eV lower.", "With r²SCAN, VASP also relaxed the states that are stable or nearly so in a larger supercell, of 156 atoms whose images lie 12.3 Å apart, and corrected them likewise. That changed their energies by −0.28 eV at +4, −0.15 eV at +3, −0.09 eV at +2, −0.05 eV at +1, −0.05 eV at 0 and −0.04 eV at −1. HSE06 wasn't run in that cell, and its energies at those charges are given the same changes. A still larger cell might move a level by up to as much again, either way. Any other charge takes the change of the nearest one that was repeated.", "As the Fermi level rises through the gap, the defect's charge goes from +4 to +3, then +2, then +1, then 0. (+4/+3) lies 0.78 eV above the valence-band top and 4.82 eV below the conduction-band bottom. (+3/+2) lies 2.23 eV above the valence-band top and 3.37 eV below the conduction-band bottom. (+2/+1) lies 3.71 eV above the valence-band top and 1.89 eV below the conduction-band bottom. (+1/0) lies 4.88 eV above the valence-band top and 0.71 eV below the conduction-band bottom. No negative state was found to be stable in the gap (though the crossing (0/−1) lies only 0.02 eV inside the conduction band).", "Counting from the valence-band top, the study from r²SCAN's energies, in the same gap, has (+4/+3) at 1.04 eV; (+3/+2) at 2.32 eV; (+2/+1) at 3.74 eV; (+1/0) at 4.90 eV.", "At a charge of +4, it has 4 N at 1.80 to 2.19 Å, and one Al atom has moved 0.9 Å away from it. At a charge of +3, with one unpaired electron and 73% of the atoms' spin on one Ti, it has 5 N at 1.84 to 2.19 Å, and one Al atom has moved 1.0 Å away from it. At a charge of +2, with two unpaired electrons and 68% of the atoms' spin on one Ti, it has 6 N at 2.01 to 2.44 Å and 3 Al at 2.34 to 2.42 Å, and one Al atom has moved 0.9 Å away from it. At a charge of +1, with three unpaired electrons and 60% of the atoms' spin on one Ti, it has 6 N at 2.12 to 2.29 Å and 6 Al at 2.26 to 2.49 Å. At a charge of 0, with two unpaired electrons and 67% of the atoms' spin on one Ti, it has 6 N at 2.14 to 2.32 Å and 6 Al at 2.30 to 2.38 Å.", "The defect's own relaxation in HSE06 gained 0.02 eV at +4, 0.02 eV at +3, 0.02 eV at +2, 0.01 eV at +1, 0.02 eV at 0, 0.00 eV at −1 and 0.01 eV at −2.", "At a charge of +3 the defect can capture an electron from the conduction-band bottom, which frees 3.37 eV. The atoms then move, by 1.3 amu^½ Å in mass-weighted distance, and give 0.84 eV to phonons, so the emission peaks at 2.53 eV. Of that relaxation, 0.23 eV is the correction for the cell's size, mostly for the ions' polarisation beyond it. The motion and its forces are only those within the cell. By the forces that set off that motion, the phonons' mean energy is 90 meV, and so the Huang–Rhys factor is 9.3. That makes the band 0.65 eV wide at half its height in the cold, and 0.67 eV at 300 K. The two states' parabolas cross 1.9 eV up, which is the classical barrier to capture without light. Any error in HSE06's gap passes into these energies. Stiff modes rule the phonons' mean energy, so the Huang–Rhys factor is a lower bound. This isn't the light of a transition within Ti's own d or f shells, which wasn't calculated. This hybrid's light, as it's calculated here, wasn't checked against measurement.", "Where Ti has a partly filled d or f shell, its levels are less sure, since its starting structures and spins come from semilocal functionals, and a hybrid too can misplace such a shell.", "HSE06 often makes so wide a gap too narrow, by a few tenths of an eV or, in the widest, by over 2 eV, so levels may lie further from one edge or both than is given, and one just inside the true gap may be missed."], "on DD-RSH-CAM": ["Our DFT code then relaxed the perfect cell and seven of the defect's structures in DD-RSH-CAM, on the same lattice. The perfect cell's atoms hardly moved. The valence-band top and the gap of 6.40 eV are DD-RSH-CAM's by our DFT code for the crystal's own cell, whose atoms were relaxed likewise, but on a k-mesh and with its symmetry kept. That hardly changed the gap. DD-RSH-CAM's share of exact exchange falls from 100% at short range to 24% at long range, which is the inverse of the crystal's electronic permittivity, and is half way between at 0.3 Å.", "At each structure's end our DFT code searched for a lower electronic state, with the net spin free. The atoms were held in that search, so it can miss a state that is lower only once they have moved. For the states that count it found none more than 0.03 eV lower.", "With r²SCAN, VASP also relaxed the states that are stable or nearly so in a larger supercell, of 156 atoms whose images lie 12.3 Å apart, and corrected them likewise. That changed their energies by −0.28 eV at +4, −0.15 eV at +3, −0.09 eV at +2, −0.05 eV at +1, −0.05 eV at 0 and −0.04 eV at −1. DD-RSH-CAM wasn't run in that cell, and its energies at those charges are given the same changes. A still larger cell might move a level by up to as much again, either way. Any other charge takes the change of the nearest one that was repeated.", "As the Fermi level rises through the gap, the defect's charge goes from +4 to +3, then +2, then +1, then 0. (+4/+3) lies 1.16 eV above the valence-band top and 5.23 eV below the conduction-band bottom. (+3/+2) lies 2.76 eV above the valence-band top and 3.63 eV below the conduction-band bottom. (+2/+1) lies 4.50 eV above the valence-band top and 1.89 eV below the conduction-band bottom. (+1/0) lies 5.63 eV above the valence-band top and 0.76 eV below the conduction-band bottom. No negative state was found to be stable in the gap (though the crossing (0/−1) lies only 0.01 eV inside the conduction band).", "Counting from the valence-band top, the study from r²SCAN's energies, in HSE06's gap of 5.6 eV, has (+4/+3) at 1.04 eV; (+3/+2) at 2.32 eV; (+2/+1) at 3.74 eV; (+1/0) at 4.90 eV. That puts (+4/+3) 4.56 eV, (+3/+2) 3.27 eV, (+2/+1) 1.85 eV and (+1/0) 0.69 eV below HSE06's conduction-band bottom.", "At a charge of +4, it has 4 N at 1.80 to 2.19 Å, and one Al atom has moved 0.9 Å away from it. At a charge of +3, with one unpaired electron and 75% of the atoms' spin on one Ti, it has 5 N at 1.84 to 2.19 Å, and one Al atom has moved 1.0 Å away from it. At a charge of +2, with two unpaired electrons and 70% of the atoms' spin on one Ti, it has 6 N at 2.02 to 2.43 Å and 3 Al at 2.34 to 2.42 Å, and one Al atom has moved 0.9 Å away from it. At a charge of +1, with three unpaired electrons and 62% of the atoms' spin on one Ti, it has 6 N at 2.12 to 2.29 Å and 6 Al at 2.25 to 2.50 Å. At a charge of 0, with two unpaired electrons and 70% of the atoms' spin on one Ti, it has 6 N at 2.14 to 2.32 Å and 6 Al at 2.30 to 2.39 Å.", "The defect's own relaxation in DD-RSH-CAM gained 0.04 eV at +4, 0.03 eV at +3, 0.02 eV at +2, 0.01 eV at +1, 0.03 eV at 0, 0.01 eV at −1 and 0.02 eV at −2.", "At a charge of +3 the defect can capture an electron from the conduction-band bottom, which frees 3.63 eV. The atoms then move, by 1.3 amu^½ Å in mass-weighted distance, and give 0.91 eV to phonons, so the emission peaks at 2.73 eV. Of that relaxation, 0.23 eV is the correction for the cell's size, mostly for the ions' polarisation beyond it. The motion and its forces are only those within the cell. By the forces that set off that motion, the phonons' mean energy is 93 meV, and so the Huang–Rhys factor is 9.8. That makes the band 0.68 eV wide at half its height in the cold, and 0.70 eV at 300 K. The two states' parabolas cross 2.1 eV up, which is the classical barrier to capture without light. Any error in DD-RSH-CAM's gap passes into these energies. Stiff modes rule the phonons' mean energy, so the Huang–Rhys factor is a lower bound. This isn't the light of a transition within Ti's own d or f shells, which wasn't calculated. This hybrid's light, as it's calculated here, wasn't checked against measurement.", "Where Ti has a partly filled d or f shell, its levels are less sure, since its starting structures and spins come from semilocal functionals, and a hybrid too can misplace such a shell."]}, "run_times": ["HSE06 single point, with a search for lower states, in our DFT code (64 atoms): 76 s on 8 vCPUs (AMD EPYC).", "HSE06 relaxation, with a search for lower states, in our DFT code, 2 runs (64 to 65 atoms): 37 to 390 s each on 8 vCPUs (AMD EPYC, Intel Xeon).", "HSE06 band edges of the host in our DFT code, 2 runs (4 atoms): 5 to 7 s each on 16 vCPUs (AMD EPYC, Intel Xeon).", "HSE06 relaxation of the host's own cell in our DFT code (4 atoms): 16 s on 8 vCPUs (Intel Xeon).", "HSE06 relaxation, with a search for lower states, in our DFT code, 7 runs (65 atoms): 12 to 19 s each on one H200.", "DD-RSH-CAM single point, with a search for lower states, in our DFT code (64 atoms): 127 s on 8 vCPUs (AMD EPYC).", "DD-RSH-CAM relaxation, with a search for lower states, in our DFT code, 2 runs (64 to 65 atoms): 60 to 1,310 s each on 8 vCPUs (AMD EPYC, Intel Xeon).", "DD-RSH-CAM band edges of the host in our DFT code (4 atoms): 6 s on 16 vCPUs (AMD EPYC).", "DD-RSH-CAM relaxation of the host's own cell in our DFT code (4 atoms): 20 s on 8 vCPUs (Intel Xeon).", "DD-RSH-CAM relaxation, with a search for lower states, in our DFT code, 7 runs (65 atoms): 20 to 36 s each on one H200.", "HSE06 single point, with a search for lower states, in our DFT code (65 atoms): 11 s on one H200.", "DD-RSH-CAM single point, with a search for lower states, in our DFT code (65 atoms): 22 s on one H200.", "HSE06 single point of a reference in our DFT code (2 atoms): 49 s on 8 vCPUs (Intel Xeon).", "r²SCAN single point, with a search for lower states, in our DFT code, 6 runs (64 to 65 atoms): 26 to 96 s each on 8 vCPUs (AMD EPYC, Intel Xeon).", "r²SCAN single point of a reference in our DFT code (2 atoms): 10 s on 8 vCPUs (AMD EPYC).", "G₀W₀ of the host in our DFT code (4 atoms): 4 s on 16 vCPUs (AMD EPYC).", "G₀W₀ of a doped supercell in our DFT code (65 atoms): 18 s on 16 vCPUs (AMD EPYC)."]}